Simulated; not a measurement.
{"formula": "Sr2ZnRuO6", "space_group": "C2/m", "property": "shifts of the vibrations at Γ with pressure", "method": {"name": "harmonic modes at Γ, from force constants by displacements in r²SCAN, in cells with 2% less and more volume, with the shape and atoms relaxed, in the same magnetic order", "program": "The DFT code, with our own scripts for the modes and their slopes", "known_error": "In our only test on a metal, Sb, the slope was nearly twice the measured one, while in 14 insulators without moments, half of 62 measured slopes, all under 10 cm⁻¹ per GPa, were met within 0.4."}, "notes": ["A Grüneisen parameter is −d ln ν/d ln V, and a slope is that times the frequency over the bulk modulus, both at zero pressure and 0 K.", "Under 50 cm⁻¹ neither a Grüneisen parameter nor a slope counts as a value, since a small error in the forces can change them much.", "In our tests, two codes' Grüneisen parameters differed by up to 0.15 for lines above 170 cm⁻¹, and mostly by up to 0.4 for those from 90 to 150, and none under 90 was compared. For a line near 90 cm⁻¹ that pressure softens fast, they were −5.9 and −4.4.", "In our tests on 20 non-magnetic metals in r²SCAN, 1.5 times the k-points along each axis changed the highest line's Grüneisen parameter by 3% or less in 18, and by 10 and 14% in the other two.", "The cell's angles change too, so the axes' changes needn't add up to the volume's.", "The k-points can move a metal's low modes far: in our tests a denser mesh raised one by half in one metal, and made a large imaginary one real in another.", "Wavevectors q are in the reciprocal axes of the conventional cell.", "The remaining notes are on the crystal's structure and ground state.", "Without a U, r²SCAN can turn an insulating oxide or halide with moments into a metal.", "r²SCAN can give a metal moments that are too large, or that the real one lacks, and can choose the wrong order."], "caution": "Some of these results are doubtful; see the notes after them.", "values": {"highest_mode_slope_cm-1_per_GPa": 6.2, "highest_mode_gruneisen_parameter": 1.22, "least_gruneisen_parameter_of_modes_from_50_cm-1": 0.31, "modes": [{"frequency_cm-1": 50, "symmetry": "Bg", "allowed_in": "Raman", "gruneisen_parameter": null, "slope_cm-1_per_GPa": null, "kinetic_energy_and_motion": "O 96%"}, {"frequency_cm-1": 63, "symmetry": "Bg", "allowed_in": "Raman", "gruneisen_parameter": 3.5, "slope_cm-1_per_GPa": 1.5, "kinetic_energy_and_motion": "O 100%"}, {"frequency_cm-1": 133, "symmetry": "Au", "allowed_in": "infrared", "gruneisen_parameter": 3.4, "slope_cm-1_per_GPa": 3.0, "kinetic_energy_and_motion": "Sr 57%, O 26%"}, {"frequency_cm-1": 133, "symmetry": "Bg", "allowed_in": "Raman", "gruneisen_parameter": 2.3, "slope_cm-1_per_GPa": 2.1, "kinetic_energy_and_motion": "Sr 96%"}, {"frequency_cm-1": 135, "symmetry": "Ag", "allowed_in": "Raman", "gruneisen_parameter": 2.1, "slope_cm-1_per_GPa": 1.9, "kinetic_energy_and_motion": "Sr 92%"}, {"frequency_cm-1": 138, "symmetry": "Ag", "allowed_in": "Raman", "gruneisen_parameter": 2.2, "slope_cm-1_per_GPa": 2.1, "kinetic_energy_and_motion": "Sr 83%, O 17%"}, {"frequency_cm-1": 138, "symmetry": "Bu", "allowed_in": "infrared", "gruneisen_parameter": 2.8, "slope_cm-1_per_GPa": 2.5, "kinetic_energy_and_motion": "Sr 60%, O 16%"}, {"frequency_cm-1": 156, "symmetry": "Bu", "allowed_in": "infrared", "gruneisen_parameter": 2.0, "slope_cm-1_per_GPa": 2.1, "kinetic_energy_and_motion": "Sr 56%, Zn 26%"}, {"frequency_cm-1": 175, "symmetry": "Au", "allowed_in": "infrared", "gruneisen_parameter": 2.39, "slope_cm-1_per_GPa": 2.8, "kinetic_energy_and_motion": "Zn 69%, O 29%"}, {"frequency_cm-1": 176, "symmetry": "Ag", "allowed_in": "Raman", "gruneisen_parameter": 1.59, "slope_cm-1_per_GPa": 1.9, "kinetic_energy_and_motion": "O 75%, Sr 25%"}, {"frequency_cm-1": 185, "symmetry": "Bu", "allowed_in": "infrared", "gruneisen_parameter": 2.92, "slope_cm-1_per_GPa": 3.6, "kinetic_energy_and_motion": "Zn 63%, O 32%"}, {"frequency_cm-1": 196, "symmetry": "Bu", "allowed_in": "infrared", "gruneisen_parameter": 3.41, "slope_cm-1_per_GPa": 4.5, "kinetic_energy_and_motion": "Zn 56%, O 33%"}, {"frequency_cm-1": 227, "symmetry": "Au", "allowed_in": "infrared", "gruneisen_parameter": 0.48, "slope_cm-1_per_GPa": 0.7, "kinetic_energy_and_motion": "O 97%"}, {"frequency_cm-1": 251, "symmetry": "Au", "allowed_in": "infrared", "gruneisen_parameter": 0.97, "slope_cm-1_per_GPa": 1.6, "kinetic_energy_and_motion": "O 94%"}, {"frequency_cm-1": 286, "symmetry": "Bu", "allowed_in": "infrared", "gruneisen_parameter": 1.16, "slope_cm-1_per_GPa": 2.2, "kinetic_energy_and_motion": "O 92%"}, {"frequency_cm-1": 333, "symmetry": "Au", "allowed_in": "infrared", "gruneisen_parameter": 0.31, "slope_cm-1_per_GPa": 0.7, "kinetic_energy_and_motion": "Ru 53%, O 41%"}, {"frequency_cm-1": 342, "symmetry": "Bu", "allowed_in": "infrared", "gruneisen_parameter": 0.46, "slope_cm-1_per_GPa": 1.1, "kinetic_energy_and_motion": "Ru 50%, O 43%"}, {"frequency_cm-1": 351, "symmetry": "Bu", "allowed_in": "infrared", "gruneisen_parameter": 0.6, "slope_cm-1_per_GPa": 1.4, "kinetic_energy_and_motion": "O 48%, Ru 45%"}, {"frequency_cm-1": 392, "symmetry": "Bg", "allowed_in": "Raman", "gruneisen_parameter": 0.58, "slope_cm-1_per_GPa": 1.5, "kinetic_energy_and_motion": "O 100%"}, {"frequency_cm-1": 397, "symmetry": "Ag", "allowed_in": "Raman", "gruneisen_parameter": 0.66, "slope_cm-1_per_GPa": 1.8, "kinetic_energy_and_motion": "O 100%"}, {"frequency_cm-1": 413, "symmetry": "Ag", "allowed_in": "Raman", "gruneisen_parameter": 0.77, "slope_cm-1_per_GPa": 2.1, "kinetic_energy_and_motion": "O 100%"}, {"frequency_cm-1": 483, "symmetry": "Bg", "allowed_in": "Raman", "gruneisen_parameter": 2.46, "slope_cm-1_per_GPa": 8.0, "kinetic_energy_and_motion": "O 100%; stretches Ru–O"}, {"frequency_cm-1": 488, "symmetry": "Ag", "allowed_in": "Raman", "gruneisen_parameter": 2.47, "slope_cm-1_per_GPa": 8.1, "kinetic_energy_and_motion": "O 100%; stretches Ru–O"}, {"frequency_cm-1": 587, "symmetry": "Au", "allowed_in": "infrared", "gruneisen_parameter": 1.79, "slope_cm-1_per_GPa": 7.0, "kinetic_energy_and_motion": "O 92%; stretches Ru–O"}, {"frequency_cm-1": 601, "symmetry": "Bu", "allowed_in": "infrared", "gruneisen_parameter": 1.89, "slope_cm-1_per_GPa": 7.6, "kinetic_energy_and_motion": "O 92%; stretches Ru–O"}, {"frequency_cm-1": 605, "symmetry": "Bu", "allowed_in": "infrared", "gruneisen_parameter": 1.79, "slope_cm-1_per_GPa": 7.3, "kinetic_energy_and_motion": "O 93%; stretches Ru–O"}, {"frequency_cm-1": 750, "symmetry": "Ag", "allowed_in": "Raman", "gruneisen_parameter": 1.22, "slope_cm-1_per_GPa": 6.2, "kinetic_energy_and_motion": "O 100%; stretches Ru–O"}], "bulk_modulus_GPa": 149, "percent_change_of_axes_for_1_percent_of_volume": {"a": 0.33, "b": 0.35, "c": 0.29}}, "structure": {"cell": {"a": 9.626, "b": 5.556, "c": 5.621, "beta": 125.56}, "sites": [["Sr", "4i", 0.2502, 0, 0.7479], ["Zn", "2a", 0, 0, 0], ["Ru", "2d", 0, 0.5, 0.5], ["O", "4i", 0.2591, 0, 0.2064], ["O", "8j", 0.0279, 0.2579, 0.2883]], "relaxed_in": "r²SCAN", "starting_structure": "a calculated one from the Alexandria database"}, "ground_state": {"method": "r²SCAN", "program": "dft", "energy_above_hull_meV_per_atom": 11, "magnetic_order": "ferromagnetic"}, "notes_on_the_results": {"notes": ["If it's really a metal, free electrons largely hide the infrared lines.", "Its harmonic spectrum, by frozen waves, has a mode of 44i cm⁻¹ at the zone-boundary point q = (1, 0, 0), so the crystal may distort at 0 K, and all of this is for the undistorted structure. r²SCAN can invent an imaginary mode in a magnetic metal: in our test it gave a stable ferromagnet (hcp Co) a large one, in two programs.", "The remaining notes are on the crystal's structure and ground state.", "The ground state leaves out spin–orbit coupling, which is strong on Ru, and can change or remove the moments, and with them the order and any gap."]}, "run_times": {"this_property": ["r²SCAN relaxation in a fixed cell, 7 runs (10 atoms, 700 k-points, spin-polarised): from 24 s (2 steps) to 40 s (4 steps) on 16 vCPUs (AMD EPYC), summing to 3.9 min.", "r²SCAN finite-difference Γ-point phonons with their ground state, 3 runs (10 atoms, 700 k-points, spin-polarised): 19 to 29 min each on 16 vCPUs (Intel Xeon), summing to 68 min.", "Together these used 19 vCPU-hours."]}}